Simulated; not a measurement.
{"formula": "CaRuIrGe2", "space_group": "I-4m2", "property": "Mössbauer parameters", "of": {"nucleus": "99Ru"}, "method": {"name": "r²SCAN", "program": "dft", "known_error": "In our tests its isomer shifts missed 11 measured ones by 0.06 mm/s on average, of a range of 1.9."}, "notes": ["The parameters are for atoms at rest. Velocities are for the γ ray of 89.4 keV. The coupling is eQVzz, for the excited level's tabulated quadrupole moment Q of +231 mb (Stone, IAEA, INDC(NDS)-0833, 2021).", "The isomer shift is against Ru metal, from the density at the nucleus by a straight line that is fitted to the measured shifts of 11 sites. Four of those are complex ions, which we calculated in salts of our own choice. We haven't compared this nucleus's calculated couplings with measured ones.", "Spin–orbit coupling is left out, which can move the gradients at and beside Ir. In our tests it moved some heavy elements' by next to nothing, and Bi's in Bi₂Se₃ by over half."], "values": {"sites": {"Ru": {"isomer_shift_mm_per_s": -0.53, "quadrupole_coupling_mm_per_s": 0.17, "Vzz_1e21_V_per_m2": 2.24, "asymmetry": 0, "Vzz_axis": "along c"}}}, "structure": {"cell": {"a": 4.218, "c": 10.112}, "sites": [["Ca", "2a", 0, 0, 0], ["Ru", "2c", 0, 0.5, 0.25], ["Ir", "2d", 0, 0.5, 0.75], ["Ge", "4e", 0, 0, 0.37]], "relaxed_in": "r²SCAN", "starting_structure": "a calculated one from the Open Quantum Materials Database"}, "ground_state": {"method": "r²SCAN", "program": "dft", "energy_above_hull_meV_per_atom": 0, "magnetic_order": "none"}, "notes_on_the_results": {"notes": ["By Löwdin's projections, Ru's d orbitals hold 7.55 electrons, and dxy + dx²−y² − (dxz + dyz)/2 − dz² is −0.25, with z along the axis of Vzz. These counts move charge from anions to cations, so they compare only between sites with like neighbours, and to about 0.03 electron. A positive imbalance makes Vzz more positive, but uneven p orbitals, which aren't counted, often outweigh it."]}, "run_times": {"this_property": ["r²SCAN single point with electric field gradients, 2 runs (5 atoms): 25 s (2,025 k-points) and 48 s (4,608 k-points) on 4 vCPUs (AMD EPYC).", "r²SCAN single point (5 atoms, 972 k-points): 20 s on 4 vCPUs (AMD EPYC).", "Together these used 6.2 vCPU-minutes."]}}